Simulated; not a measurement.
{"material": "amorphous SiO₂/largely crystalline HfO₂ with an oxide layer of 50% Al and 50% Ta", "family": "dipole layers between amorphous silica and largely crystalline hafnia", "design": {"dopant": "Ta", "codopant": "Al", "share": 50}, "added_cations_1e14_per_cm2": {"Al": 3.63, "Ta": 3.63}, "method": "Learned potentials made this structure. NEP89 quenched the two films, and PET-MAD relaxed them, and then, with every mass set to 25 u, melted the middle of the stack at 5000 K, held it at 3200 K for 4.5 ps, cooled it to 1400 K in 9 ps and then to 100 K, and relaxed it. r²SCAN at 500 eV (PAW, Γ point, dipole correction) then relaxed it for up to 12 steps, towards 0.12 eV/Å. Atoms tagged 0 stayed where the potentials put them, and those tagged 2 moved as one body. The undoped stacks' and crystalline oxides' values were calculated beforehand in the DFT code, with the same PAW files. A threshold shift is the vacuum step of a blank, which is the same stack with a layer of HfO₂, less this stack's.", "check_against_measurements": "This method missed its check: for six elements, differences between mean shifts were 0.32 V off, where 0.25 was allowed and predicting no change gives 0.44. That supports a large change's direction, and not its size. The other quantities are unchecked. Measured with Al alone, in other stacks: +40 mV for each 10¹⁴/cm² (Suarez-Segovia et al., IEEE Electron Device Letters), and +0.12 V for 0.56 nm of its oxide (Zheng et al., IEEE Transactions on Electron Devices, 2022).", "limits": "There is no silicon channel, gate metal or fixed charge, and the layer was put at the interface by hand. The potentials have no explicit long-range electrostatics. PET-MAD's energies favour large dipoles more than r²SCAN's do, so it probably exaggerates differences between layers. The slab's free faces can set its gap. The melt's height is fixed by an assumed volume for each oxide, which the added thickness mostly repeats.", "note": "This is one small glass. Its step scatters from glass to glass by 0.6 to 1.2 V, depending on the layer, so only the mean of many is a prediction. A state's shares are as the DFT code divides it among the atoms, and another division would give other shares.", "zero_of_the_shifts": "The blank only adds HfO₂ to HfO₂, which should shift nothing, yet its vacuum step lies 0.26 ± 0.05 V from that of the stack with no layer, for an unknown cause. So the zero of these shifts is unsure by about that much, and those from the blank were mostly more negative than the measured ones.", "threshold_shift_of_all_cells_V": {"mean": 0.101, "standard_error": 0.066, "cells": 125, "mean_from_the_stack_with_no_layer": 0.368}, "r2SCAN": {"vacuum_step_hafnia_less_silica_eV": -1.369, "slab_gap_eV": 3.872, "highest_filled_state_shares": {"O": 0.95, "Si": 0.0, "Hf": 0.05, "Al": 0.0, "Ta": 0.0}, "lowest_empty_state_shares": {"O": 0.37, "Si": 0.01, "Hf": 0.06, "Al": 0.0, "Ta": 0.56}, "threshold_shift_V": -0.156, "largest_force_left_eV_per_angstrom": 0.05, "dopants": {"Al": {"effective_coordination_number": 4.43, "oxygen_bond_angstrom": 1.811, "share_of_its_oxygens_on_Si": 0.19, "share_of_its_oxygens_on_Hf": 0.75}, "Ta": {"effective_coordination_number": 4.88, "oxygen_bond_angstrom": 1.944, "share_of_its_oxygens_on_Si": 0.42, "share_of_its_oxygens_on_Hf": 0.47}}, "Si_O_Si_bridges": 42, "oxygens_on_one_Si": 12, "O_O_bonds": 0}, "structure_from_the_learned_potentials": {"cell_angstrom": [10.5, 10.5, 29.0], "elements": "O Si Si O O O Si O O O O Si O Si Si O Si Si O O O Si Si O O O O O O O O O Si O O O Si Si O O O Si O O O O Si O Si O Si O O O O Si O O Si Si O O Si Si O O Si O Si O O O Hf O O Hf O O Hf O O O Hf Hf Hf O O Hf O O Hf O O Hf O O O Hf O O O O O O Hf Hf O O O O O O O O O O O Hf Hf O O O O O O Hf Hf O O Hf O O Hf Hf Hf O O O O Hf O Hf Hf Hf O Al O Ta O O O O O O O O O O Al O Al O O Ta Ta Ta O Al", "tags": "110111100111101011111011101101111001010000000011000001100111110010010000122122112221122122111222111111122111211212221221112122122211222221111221111111111111111111111111", "positions_angstrom": [[1.373, 2.405, 9.75], [1.634, 7.947, 9.549], [0.545, 3.571, 8.968], [0.904, 2.931, 12.217], [0.098, 4.653, 10.067], [6.886, 4.07, 12.584], [4.54, 1.16, 12.149], [4.433, 6.752, 5.381], [5.133, 9.379, 5.877], [9.168, 9.413, 10.892], [4.835, 5.467, 9.606], [9.981, 6.018, 10.648], [9.122, 0.153, 13.198], [8.955, 9.348, 7.017], [6.11, 8.072, 11.536], [5.259, 4.156, 5.437], [9.232, 7.362, 14.836], [8.73, 9.25, 12.471], [7.708, 7.434, 15.309], [5.84, 8.969, 10.174], [9.041, 5.476, 11.876], [8.358, 6.497, 8.271], [2.277, 9.636, 11.89], [5.052, 1.034, 10.608], [2.132, 8.353, 12.868], [4.256, 7.725, 7.818], [8.825, 6.666, 9.748], [0.524, 7.273, 10.581], [6.817, 6.023, 8.194], [2.602, 7.396, 15.26], [9.413, 8.04, 13.348], [7.127, 8.955, 12.46], [5.884, 0.026, 9.614], [9.848, 2.943, 7.993], [9.446, 10.3, 8.231], [6.705, 6.575, 11.431], [4.066, 5.213, 5.815], [0.676, 1.73, 11.086], [5.896, 3.523, 7.847], [5.955, 1.586, 5.922], [10.474, 4.151, 5.704], [6.244, 3.152, 6.301], [1.408, 8.662, 8.054], [2.59, 8.597, 5.814], [10.284, 9.016, 6.092], [8.441, 7.936, 7.591], [7.444, 5.122, 11.522], [9.699, 1.416, 10.489], [6.064, 0.06, 6.535], [7.864, 3.404, 6.114], [1.165, 8.214, 6.521], [2.559, 4.74, 5.367], [1.379, 4.453, 7.87], [7.417, 0.516, 9.699], [3.774, 2.578, 12.514], [1.242, 4.994, 6.319], [0.971, 6.608, 6.35], [2.524, 6.614, 9.386], [9.062, 0.873, 14.659], [8.972, 0.135, 9.79], [3.564, 10.423, 12.418], [7.171, 4.337, 10.096], [9.262, 3.897, 6.779], [3.867, 6.323, 8.608], [2.396, 9.106, 10.36], [5.434, 0.229, 8.035], [4.122, 8.143, 6.22], [1.186, 0.353, 11.754], [6.134, 4.733, 8.908], [9.126, 5.378, 7.421], [7.634, 10.082, 6.378], [3.843, 5.244, 7.414], [0.1, 9.564, 17.207], [5.385, 7.988, 21.816], [5.384, 0.211, 21.623], [6.266, 6.188, 16.021], [8.884, 7.987, 21.815], [7.136, 5.501, 23.578], [0.359, 3.074, 18.68], [6.56, 9.516, 19.36], [8.887, 0.21, 21.623], [0.134, 3.06, 23.628], [8.885, 4.208, 23.204], [8.642, 9.864, 19.541], [3.39, 8.732, 16.757], [3.634, 5.502, 23.578], [8.883, 2.737, 21.815], [3.7, 3.83, 18.016], [3.634, 8.31, 23.63], [7.134, 3.06, 23.633], [8.822, 6.258, 19.13], [9.022, 3.865, 19.147], [9.047, 0.198, 17.904], [8.886, 9.457, 23.206], [0.135, 8.309, 23.629], [0.136, 0.252, 23.58], [5.65, 2.923, 18.695], [1.875, 0.311, 19.537], [1.992, 4.104, 19.251], [2.039, 10.122, 16.489], [7.293, 1.41, 19.872], [7.007, 6.802, 19.933], [7.744, 2.866, 17.167], [0.134, 5.502, 23.578], [1.885, 4.207, 23.204], [9.028, 4.348, 16.387], [5.955, 2.461, 15.043], [2.017, 2.147, 14.585], [7.134, 0.25, 23.58], [0.454, 9.483, 19.286], [1.741, 7.705, 17.669], [8.886, 5.461, 21.62], [3.626, 1.461, 19.891], [1.886, 0.21, 21.623], [5.385, 5.462, 21.622], [5.385, 2.736, 21.817], [0.051, 5.536, 17.62], [5.385, 4.208, 23.205], [7.134, 6.872, 22.104], [3.944, 9.565, 18.693], [8.936, 8.143, 18.525], [4.944, 6.497, 14.555], [1.885, 2.736, 21.815], [5.176, 7.425, 17.406], [3.635, 3.06, 23.63], [3.634, 1.621, 22.106], [5.364, 0.733, 19.128], [7.135, 8.309, 23.632], [1.884, 5.461, 21.621], [1.885, 9.457, 23.205], [0.306, 1.615, 20.083], [3.635, 6.888, 19.892], [0.134, 6.872, 22.103], [5.386, 9.458, 23.206], [0.133, 1.621, 22.105], [1.884, 7.988, 21.813], [3.635, 0.251, 23.581], [5.213, 4.474, 16.77], [10.36, 0.572, 15.583], [1.855, 6.205, 19.177], [0.135, 6.647, 20.014], [7.134, 1.622, 22.106], [3.634, 6.872, 22.104], [5.378, 7.85, 19.323], [10.355, 8.032, 15.858], [1.451, 1.641, 16.2], [2.684, 5.468, 17.307], [2.287, 3.48, 13.374], [7.704, 0.086, 15.279], [9.903, 5.834, 15.06], [4.723, 9.532, 15.404], [7.432, 4.694, 15.157], [0.146, 3.083, 16.661], [1.751, 4.799, 14.883], [5.599, 1.018, 17.046], [1.096, 1.238, 17.937], [5.718, 0.822, 13.238], [8.701, 2.452, 14.478], [6.026, 2.86, 16.782], [4.66, 7.845, 12.222], [7.204, 3.342, 14.082], [2.977, 5.344, 12.766], [3.002, 2.499, 16.949], [5.894, 0.449, 15.114], [3.498, 6.993, 13.441], [1.272, 6.173, 16.08], [7.855, 5.655, 17.465], [7.542, 2.884, 18.924]]}, "structure_after_r2SCAN": {"cell_angstrom": [10.5, 10.5, 29.0], "elements": "O Si Si O O O Si O O O O Si O Si Si O Si Si O O O Si Si O O O O O O O O O Si O O O Si Si O O O Si O O O O Si O Si O Si O O O O Si O O Si Si O O Si Si O O Si O Si O O O Hf O O Hf O O Hf O O O Hf Hf Hf O O Hf O O Hf O O Hf O O O Hf O O O O O O Hf Hf O O O O O O O O O O O Hf Hf O O O O O O Hf Hf O O Hf O O Hf Hf Hf O O O O Hf O Hf Hf Hf O Al O Ta O O O O O O O O O O Al O Al O O Ta Ta Ta O Al", "tags": "110111100111101011111011101101111001010000000011000001100111110010010000122122112221122122111222111111122111211212221221112122122211222221111221111111111111111111111111", "positions_angstrom": [[1.387, 2.421, 9.751], [1.631, 7.968, 9.552], [0.545, 3.571, 8.968], [0.828, 3.026, 12.183], [0.081, 4.663, 10.058], [6.743, 4.257, 12.548], [4.502, 1.277, 12.074], [4.433, 6.752, 5.381], [5.133, 9.379, 5.877], [9.122, 9.484, 10.848], [4.833, 5.461, 9.602], [9.978, 6.034, 10.645], [9.044, 0.274, 13.138], [8.955, 9.348, 7.017], [6.069, 8.167, 11.51], [5.259, 4.156, 5.437], [9.172, 7.555, 14.753], [8.662, 9.37, 12.415], [7.645, 7.655, 15.214], [5.811, 9.06, 10.156], [9.014, 5.519, 11.87], [8.358, 6.497, 8.271], [2.249, 9.73, 11.85], [5.035, 1.143, 10.546], [2.077, 8.463, 12.832], [4.256, 7.725, 7.818], [8.837, 6.688, 9.738], [0.53, 7.283, 10.588], [6.817, 6.023, 8.194], [2.562, 7.651, 15.203], [9.372, 8.157, 13.246], [7.057, 9.075, 12.439], [5.877, 0.104, 9.6], [9.848, 2.943, 7.993], [9.446, 10.3, 8.231], [6.711, 6.699, 11.358], [4.066, 5.213, 5.815], [0.64, 1.797, 11.078], [5.896, 3.523, 7.847], [5.955, 1.586, 5.922], [10.474, 4.151, 5.704], [6.244, 3.152, 6.301], [1.408, 8.662, 8.054], [2.59, 8.597, 5.814], [10.284, 9.016, 6.092], [8.441, 7.936, 7.591], [7.411, 5.23, 11.485], [9.676, 1.484, 10.459], [6.064, 0.06, 6.535], [7.864, 3.404, 6.114], [1.165, 8.214, 6.521], [2.559, 4.74, 5.367], [1.379, 4.453, 7.87], [7.404, 0.611, 9.665], [3.686, 2.679, 12.388], [1.242, 4.994, 6.319], [0.971, 6.608, 6.35], [2.541, 6.644, 9.405], [8.966, 1.056, 14.564], [8.95, 0.203, 9.754], [3.56, 10.51, 12.335], [7.19, 4.376, 10.09], [9.262, 3.897, 6.779], [3.867, 6.323, 8.608], [2.348, 9.176, 10.332], [5.434, 0.229, 8.035], [4.122, 8.143, 6.22], [1.15, 0.436, 11.764], [6.134, 4.733, 8.908], [9.126, 5.378, 7.421], [7.634, 10.082, 6.378], [3.843, 5.244, 7.414], [-0.019, 9.793, 17.126], [5.307, 8.381, 21.686], [5.305, 0.604, 21.492], [6.195, 6.432, 15.96], [8.806, 8.38, 21.684], [7.058, 5.894, 23.447], [0.291, 3.405, 18.552], [6.5, 9.844, 19.267], [8.809, 0.604, 21.493], [0.056, 3.453, 23.497], [8.806, 4.601, 23.074], [8.576, 10.206, 19.445], [3.29, 8.998, 16.679], [3.555, 5.895, 23.448], [8.804, 3.13, 21.684], [3.625, 4.099, 17.963], [3.555, 8.703, 23.499], [7.056, 3.453, 23.503], [8.753, 6.601, 19.022], [8.94, 4.181, 18.998], [8.98, 0.518, 17.808], [8.808, 9.85, 23.076], [0.057, 8.702, 23.499], [0.057, 0.645, 23.45], [5.582, 3.215, 18.61], [1.807, 0.632, 19.406], [1.918, 4.409, 19.164], [1.936, 10.393, 16.459], [7.237, 1.738, 19.767], [6.953, 7.177, 19.813], [7.646, 3.133, 17.058], [0.055, 5.895, 23.448], [1.807, 4.6, 23.074], [8.94, 4.617, 16.323], [5.843, 2.694, 14.972], [1.996, 2.389, 14.539], [7.056, 0.643, 23.45], [0.359, 9.827, 19.217], [1.646, 7.993, 17.59], [8.808, 5.854, 21.49], [3.535, 1.832, 19.768], [1.807, 0.603, 21.493], [5.307, 5.855, 21.491], [5.307, 3.13, 21.687], [-0.003, 5.8, 17.549], [5.307, 4.601, 23.074], [7.056, 7.266, 21.974], [3.874, 9.886, 18.623], [8.9, 8.477, 18.371], [4.858, 6.656, 14.499], [1.807, 3.129, 21.685], [5.11, 7.717, 17.31], [3.556, 3.454, 23.5], [3.556, 2.014, 21.976], [5.287, 1.045, 19.065], [7.057, 8.702, 23.501], [1.805, 5.854, 21.491], [1.807, 9.85, 23.075], [0.238, 1.979, 19.966], [3.555, 7.242, 19.785], [0.055, 7.265, 21.973], [5.307, 9.851, 23.076], [0.055, 2.014, 21.974], [1.806, 8.381, 21.683], [3.556, 0.644, 23.451], [5.136, 4.739, 16.69], [10.28, 0.808, 15.487], [1.784, 6.507, 19.101], [0.06, 6.998, 19.897], [7.055, 2.015, 21.976], [3.556, 7.266, 21.973], [5.301, 8.193, 19.211], [10.29, 8.262, 15.75], [1.344, 1.902, 16.116], [2.622, 5.756, 17.233], [2.256, 3.641, 13.25], [7.631, 0.28, 15.234], [9.837, 6.041, 14.988], [4.614, 9.808, 15.337], [7.356, 4.922, 15.081], [0.074, 3.375, 16.522], [1.736, 5.093, 14.758], [5.535, 1.281, 16.989], [1.002, 1.571, 17.846], [5.674, 1.028, 13.18], [8.592, 2.616, 14.339], [5.918, 3.113, 16.698], [4.605, 7.913, 12.165], [7.116, 3.545, 14.029], [2.961, 5.446, 12.621], [2.943, 2.78, 16.886], [5.827, 0.687, 15.07], [3.418, 7.093, 13.381], [1.228, 6.412, 15.994], [7.773, 5.954, 17.384], [7.47, 3.191, 18.802]]}, "run_times": ["melt and quench of 2 cells with the learned potential PET-MAD, 64 runs (168 atoms): 2,241 to 5,120 s each on 4 vCPUs (AMD EPYC, Intel Xeon).", "r²SCAN relaxation, 128 runs (168 atoms): 85 to 1,260 s each on 16 vCPUs (AMD EPYC, Intel Xeon).", "HSE06 single point, 3 runs (168 atoms): 426 to 1,190 s each on 16 vCPUs (AMD EPYC, Intel Xeon)."]}